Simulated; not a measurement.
{"formula": "Sn2TeSe", "space_group": "R3m", "property": "surface energy and work function", "of": {"face": "(0 0 0 1)", "terminations": ["Sn, with Se at 1.48 Å beneath it as cut", "Te, with Sn at 1.70 Å beneath it as cut"]}, "method": {"name": "r²SCAN+rVV10 on a slab", "program": "dft", "known_error": "In our r²SCAN tests, work functions were 0.2 eV too low on average and up to 0.7 (37 faces of 16 crystals), and five elements' mean surface energies within 21% of measurement; compounds' are untested."}, "notes": ["The surface stress is rough: in our test on one face of a metal, it went from 0.8 to 1.9 N/m with the mesh and the thickness.", "Layers, chains or molecules can stay where the learned potential left them, with forces under the limit, so the outer atoms' moves are unsure.", "The cut breaks only long contacts, 19.6 Sn–Te (3.65 Å) per nm², for the two new faces together.", "The slab's two sides differ, so its energy and stress are their means, and any pair of numbers is in the order of the terminations.", "The slab is bare and stoichiometric. A learned potential (PET-OMat) chose its cut and starting positions, from which r²SCAN+rVV10 relaxed it, with its middle held. A reconstruction may have been missed, and no other thickness was tried.", "The values leave out spin–orbit coupling."], "caution": "The crystal's structure or ground state is in some doubt; see the notes after the results.", "values": {"mean_surface_energy_J_per_m2": 0.32, "work_function_eV": [3.47, 5.0], "mean_tensile_surface_stress_averaged_over_directions_N_per_m": 1.0, "outer_atoms_move_out_from_slab_middle_A": [{"Sn": 0.09}, {"Te": -0.01}]}, "structure": {"cell": {"a": 4.202, "c": 24.507}, "sites": [["Sn", "3a", 0, 0, 0], ["Sn", "3a", 0, 0, 0.1809], ["Te", "3a", 0, 0, 0.4027], ["Se", "3a", 0, 0, 0.5747]], "relaxed_in": "r²SCAN+rVV10", "starting_structure": "a calculated one from the Alexandria database", "slab": {"atoms": 8, "thickness_A": 16.3, "surface_cell": {"a": 4.2, "b": 4.2, "gamma": 120.0}}}, "ground_state": {"method": "r²SCAN+rVV10", "program": "dft", "energy_above_hull_meV_per_atom": 86, "magnetic_order": "none"}, "notes_on_the_results": {"notes": ["Another cut of this face gives 0.36 J/m², as the mean of its two sides.", "The remaining notes are on the crystal's structure and ground state.", "Another structure of this formula, one from Alexandria in space group R-3m, lies 54 meV per atom below the crystal.", "The ground state's bands, in r²SCAN+rVV10, touch or overlap only slightly, and that functional can close a real gap."]}, "run_times": {"this_property": ["The learned potential PET-OMat, first guess at the structure, which DFT may not use (4 atoms): 11 s on 4 vCPUs (AMD EPYC).", "The learned potential PET-OMat, screening and relaxations of candidate slabs, 3 runs (at most 112 atoms): from 23 s (1 face) to 2.8 min (13 faces) on 16 vCPUs (AMD EPYC), summing to 4.0 min.", "r²SCAN+rVV10 relaxation in a fixed cell, 6 runs (cell with vacuum): from 9 s (8 atoms, 81 k-points, 5 steps) to 6.3 min (40 atoms, 18 k-points, 11 steps) on 16 vCPUs, summing to 12 min.", "r²SCAN+rVV10 single point, 6 runs: from 33 s (8 atoms, 988 k-points) to 66 s (40 atoms, 39 k-points, cell with vacuum) on 16 vCPUs (AMD EPYC), summing to 4.3 min.", "r²SCAN+rVV10 single point, 5 runs: from 12 s (8 atoms, 169 k-points, cell with vacuum) to 2.8 min (4 atoms, 1,794 k-points) on 4 vCPUs, summing to 5.2 min.", "r²SCAN+rVV10 single point with band energies, 3 runs (cell with vacuum): from 2.5 min (20 atoms, 78 k-points, bands at 24 k-points) to 3.6 min (40 atoms, 39 k-points, bands at 15 k-points) on 16 vCPUs (Intel Xeon), summing to 9.2 min.", "Together these used 8.3 vCPU-hours.", "These runs were for 6 cuts of its faces together."]}}